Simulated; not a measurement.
{"material": "amorphous Ge₄₅Sb₁₁Se₂₉Te₁₅", "family": "selector and phase-change alloys", "design": {"base": "Ge", "second": "Sb", "second_percent": 11, "third": "Se", "third_percent": 29, "fourth": "Te", "fourth_percent": 15}, "nominal_atomic_percent": {"Ge": 45.0, "Sb": 11.0, "Se": 29.0, "Te": 15.0}, "method": "A learned potential (a NEP) cooled 6 melts of about 100 atoms (starting temperature 1200 K) at 0.7 K/ps, under 0.3 GPa, and another, PET-MAD, annealed them. r²SCAN+rVV10 then relaxed each glass's atoms and volume at 0 K. The melts were cooled under a load, which was chosen to bring six trial glasses near their measured densities. So fast a quench leaves more disorder than a real glass has, and the composition may really crystallise or unmix. The cells were relaxed in r²SCAN+rVV10 at one k-point, without spin, first by VASP and then more tightly by our DFT code, which moved a cell's atoms by up to 0.09 Å. The density, the neighbours, the spectrum and HSE06's levels are our DFT code's, of the cells as it left them. The moduli, the formation energy and any dielectric constant are VASP's, of the cells as VASP had left them. A cell counts as relaxed if no force is over 0.15 eV/Å. A learned potential proposes how the ions follow a strain or a field, and directions in which it slides are pinned. That can leave one cell's modulus a fifth too high. The moduli are Voigt's averages, an upper bound. Neighbours are counted within 0.4 Å of the sum of their covalent radii but not across four-membered rings, and their means are over the atoms. The mean bond length averages each kind of bond's median. The formation energy is from the elements' crystals and molecules, whose runs had their own cutoff and k-meshes, with no correction. The electrons' responses are plain r²SCAN's. The spectrum is our DFT code's, of independent electrons on a 2×2×2 mesh, with the empty bands raised by HSE06's shift. Tauc's line is fitted where α is 100,000 to 400,000 per cm. The index is at 1550 nm, from that spectrum alone. The index leaves out the defects' absorption, below the Tauc gap or under 0.25 eV in r²SCAN. A nearly gapless cell's index can be a fifth from the others'. In plain r²SCAN the mean gap of the cells is 0.47 eV at Γ, but 0.26 eV on the spectrum's mesh, so a gap at Γ can overstate a cell's band gap.", "check_against_measurements": {"summary": "Against measurements on chalcogenide films and glasses, this method's mean error, and its root-mean-square error in a change, were: density 3% low and 4% (32 cases, and 1 with no value); Young's modulus 14% low and 20% (32 cases); index 7% high and 11% (18 cases); dielectric constant κ 4% high and 24% (8 cases, and 2 with no value); Tauc gap 22% low and 29% (27 cases). Over amorphous materials of all sorts, they were 1% high and 2% for 50 bond lengths, and 1% high and 13% for 53 coordination numbers. Between like materials the Tauc gap did no better than predicting no change. There were too few cases to judge dielectric constant κ. No formation energy or thermal conductivity was compared. The check didn't have our DFT code's relaxation, spectra and levels, so the errors with those are untested.", "properties": {"density": {"bar": "met", "least_change_taken_as_resolved": "10%"}, "Young's modulus": {"bar": "missed, with an error in a change of 20%, against a bar of 13% and 44% for predicting no change", "least_change_taken_as_resolved": "22%"}, "refractive index": {"bar": "missed, with an error in a change of 11%, against a bar of 3.5% and 22% for predicting no change", "least_change_taken_as_resolved": "13%"}, "mean bond length": {"bar": "missed, with an error in a change of 2.7% among films, against a bar of 2% and 22% for predicting no change", "least_change_taken_as_resolved": "4%"}, "mean coordination number": {"bar": "missed, with an error in a change of 13% (15% among films), against a bar of 10% and 69% for predicting no change", "least_change_taken_as_resolved": "17%"}}, "failed": {"Tauc gap, between like materials": "an error in a change of 29%, against a bar of 9% and 24% for predicting no change"}}, "density_g_per_cm3": {"mean": 5.237, "standard_error": 0.026, "cells": 6}, "youngs_modulus_gpa": null, "refractive_index": {"mean": 4.302, "standard_error": 0.086, "cells": 6}, "static_dielectric_constant": {"mean": 27.629, "standard_error": 1.883, "cells": 2}, "tauc_gap_ev": {"mean": 0.547, "standard_error": 0.032, "cells": 6}, "mean_coordination": {"mean": 3.043, "standard_error": 0.008, "cells": 6}, "mean_bond_length_angstrom": {"mean": 2.58, "standard_error": 0.005, "cells": 6}, "formation_energy_ev_per_atom": {"mean": -0.032, "standard_error": 0.002, "cells": 6}, "reuss_lower_bound_on_youngs_modulus_gpa": null, "neighbours": {"Ge": {"Ge": {"number": 1.304, "median_distance_angstrom": 2.514}, "Sb": {"number": 0.341, "median_distance_angstrom": 2.71}, "Se": {"number": 1.367, "median_distance_angstrom": 2.461}, "Te": {"number": 0.67, "median_distance_angstrom": 2.698}}, "Sb": {"Ge": {"number": 1.394, "median_distance_angstrom": 2.71}, "Sb": {"number": 0.697, "median_distance_angstrom": 2.908}, "Se": {"number": 0.515, "median_distance_angstrom": 2.669}, "Te": {"number": 0.576, "median_distance_angstrom": 2.89}}, "Se": {"Ge": {"number": 2.121, "median_distance_angstrom": 2.461}, "Sb": {"number": 0.195, "median_distance_angstrom": 2.669}}, "Te": {"Ge": {"number": 2.011, "median_distance_angstrom": 2.698}, "Sb": {"number": 0.422, "median_distance_angstrom": 2.89}}}, "spectrum": {"note": "Near and below the gap it includes the defect states that so fast a quench leaves. There one cell's transition can dominate, and so coarse a mesh can exaggerate it. Points that those lowest transitions dominate are left out.", "photon_energy_ev": [1.0, 1.5, 2.0, 2.5, 3.0, 3.5], "epsilon_2": [6.002, 9.16, 11.653, 13.519, 14.689, 14.957]}, "each_cells_hse06_gap_between_levels_at_gamma_ev": [0.698, 0.585, 0.555, 0.889, 0.64, 0.747], "hse06_shift_of_the_spectrum_ev": 0.281, "each_cells_refractive_index": [4.651, 4.263, 4.412, 4.248, 4.1, 4.149], "notes_on_the_results": {"why_null": "Values of youngs_modulus_gpa and reuss_lower_bound_on_youngs_modulus_gpa that aren't known to be sound are left out.", "remarks": ["Cell 2 gave no response to a field. As VASP had left it, its ε∞ was very uneven or far too large, as a level in the gap can make it, and is left out.", "Cell 3 gave no response to a field. As VASP had left it, its gap in r²SCAN is under 0.25 eV on the spectrum's finer mesh, which is too narrow for a finite field, and its response is left out.", "HSE06's highest filled and lowest empty levels at Γ may be a defect's.", "HSE06's shift is how much further apart it puts the six levels on each side of the gap, on average, than r²SCAN does.", "Tauc's line is fitted to the cells' mean r²SCAN spectrum of independent electrons, raised by HSE06's shift, where α is 100,000 to 400,000 cm⁻¹.", "The cells that have a spectrum have a mean density of 5.237 g/cm³.", "These cells' mean spectrum absorbs at the index's wavelength (α is about 40,000 cm⁻¹), so that figure is the real part."]}, "run_times": ["melt and quench on a learned NEP in LAMMPS, and an anneal on PET-MAD-S 1.6, 6 runs (97 to 103 atoms): 1,157 to 1,234 s each on 4 vCPUs (AMD EPYC).", "r²SCAN+rVV10 relaxation in our DFT code, 6 runs (97 to 103 atoms): 80 to 202 s each on 8 vCPUs (AMD EPYC, Intel Xeon).", "r²SCAN optical spectrum and HSE06 levels in our DFT code, 6 runs (97 to 103 atoms): 103 to 158 s each on 16 vCPUs (AMD EPYC)."]}